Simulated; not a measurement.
{"molecule": "Mo(NtBu)2Me", "what": "How bis(tert-butylimido)(methyl)molybdenum ionises, takes up an electron and breaks into ions, in the gas", "formula": "C9H21MoN2", "ligands": {"NtBu": "tert-butylimido", "Me": "methyl"}, "about": "Each species is calculated as one molecule in vacuum, in its lowest form found. Molecules are chosen to fill series, and some have never been made.", "series": ["The ions of Mo(NtBu)2X, in the gas", "The ions of Mo(NtBu)ₙMe, in the gas", "The ions of Mo(NtBu)2Meₙ, in the gas", "Ions by the loss of NtBu from Mo(NtBu)2X, in the gas", "Ions by the loss of NtBu from Mo(NtBu)2Meₙ, in the gas", "Ions by the loss of X from Mo(NtBu)2X, in the gas", "Ions by the loss of Me from Mo(NtBu)ₙMe, in the gas"], "method": {"program": "PySCF 2.15.1, with density fitting. Our own code converges most of its orbitals, by direct minimisation, moves the atoms, and does some of its sums in a faster order.", "structures": "Relaxed in ωB97X-D3(BJ) and def2-TZVP (def2-SVP on C and H past 12 atoms), with core potentials beyond Kr, and with diffuse s and p functions for an anion. Differences of its forces gave the harmonic vibrations. Hirshfeld's charges and spins rest on spherical, spin-restricted Hartree–Fock atoms in their ground configurations, with fractional fillings.", "search": "A neutral's shapes, conformers and spins were searched with the learned potential OrbMol-v2, and then with DFT. Each ion was relaxed in its likely spins, first in def2-SVP, from the neutral's structure, from forms that the potential proposed and, with up to 8 atoms, from stretched and bent ones. It's the lowest form that any start reached, even if its bonds changed. Other isomers weren't searched for, and may lie lower.", "energies": "Differences of single points on those structures, with all electrons and scalar relativity (X2C), in x2c-TZVPPall with diffuse s, p and d functions (on H, x2c-TZVPall with a diffuse s). Each electronic state is the lowest found in ωB97X-D3(BJ), and the other methods start from it. Open shells are unrestricted, and so is a singlet where that was found to lower it. The main method is ωB97M-V, whose VV10 term is added after convergence, and B2GP-PLYP is a double hybrid. Each species has the spin that is lowest in ωB97M-V, unless all three other functionals put another lower. PBE0, and r²SCAN more so, tend to spread a hole or an extra electron too widely, which makes such ions too stable. An anion counts only if it holds its electron, in ωB97M-V and at its own structure, since the energy of one that doesn't depends on the basis.", "shared_terms": "Every method's value includes the same spin–orbit shift, from two-component X2C with Boettger's screening, in a split-valence basis, with 30% exact and 70% non-collinear Slater exchange, whose spin part is scaled where a transition metal's spin would otherwise change. In tests that scaling itself lowered a state by up to 0.14 eV (2% of an ionisation energy), and which states had it isn't recorded. The shift can also miss much of a degenerate level's lowering, which matters most in small radicals of heavy metals. Adiabatic values and thresholds are for 0 K, with the same unscaled zero-point energies. Vertical ones have none. An affinity is positive where the anion lies below the neutral.", "neutrals_whose_search_was_refined_in_PBE0-D3(BJ)_in_dft": ["Mo(NtBu)2Me", "Mo(NtBu)2", "CH3"]}, "checks_against_measurements": ["On 24 measured vertical ionisation energies of transition metals' compounds (d⁰ and d¹⁰ halides and oxides, metallocenes and two carbonyls), ωB97M-V is off by a mean of 0.22 eV (2.3%), which passes the limit of 5% that was set beforehand, as do its trends. It had no case like this one, so this counts as unchecked.", "On 23 measured adiabatic ionisation energies of transition metals' compounds (small oxides, carbonyls, Cp compounds and three monofluorides), ωB97M-V is off by a mean of 0.22 eV (2.9%), which passes the limit of 5% that was set beforehand, as do its trends. It had no case like this one, so this counts as unchecked.", "On 36 measured adiabatic electron affinities of transition metals' compounds (mostly oxides and carbonyls, with only two halides), ωB97M-V is off by a mean of 0.20 eV (9.8%), which passes the limit of 12% that was set beforehand, as do its trends. It had no case like this one, so this counts as unchecked.", "On 14 measured vertical detachment energies (two thirds of them of metal halides' closed-shell anions), ωB97M-V is off by a mean of 0.13 eV (2.7%), but that is too few to judge. It gave no value for 1 more. Its mean signed error is -2.0%, and its largest is 0.22 eV. Its differences between related molecules are 17% off, and 5 of the 5 that are clearly not zero have the right sign. The other methods' mean errors are PBE0-D3(BJ) 11.1% on 14, r²SCAN-D4 15.0% on 14, B2GP-PLYP-D3(BJ) 5.4% on 14, CCSD(T) 1.2% on 14.", "On 16 measured thresholds of dissociative ionisation (of halomethanes, three hydrides and three carbonyls), ωB97M-V is off by a mean of 0.25 eV (2.1%), which passes the limit of 3% that was set beforehand, as do its trends. It had no case like this one, so this counts as unchecked.", "Vertical affinities and the other thresholds have no check of their own."], "check_of_the_search": "120 of these molecules, of up to 25 atoms, were drawn at random and calculated again from other starts, with twice the search. Of 63 main-group ones, 59 kept their ionisation energies and adiabatic affinity within 0.05 eV (about 0.5% of an ionisation energy), and in 1 a value changed by over 0.2 eV or only one search found the ion. Of 57 with a transition metal, 54 kept their ionisation energies and adiabatic affinity within 0.05 eV (about 0.5% of an ionisation energy), and in none a value changed by over 0.2 eV or only one search found the ion.", "check_in_a_second_code": "Psi4 1.11 repeated ωB97M-V's single points for 56 small molecules drawn at random, from its own first guess and with no search for the electronic state. Of 99 adiabatic ionisation energies and affinities, 88 agree within 0.02 eV (about 0.2% of an ionisation energy, or 1% of an affinity), and 9 differ by over 0.1 eV. In 8 of those Psi4's total energies are the higher, as they would be if it stopped in a higher state. The median difference is 0.3 meV. ", "doubts": ["Some of these results are doubtful; see the notes after them."], "ionisation": {"vertical_ionisation_energy": {"eV": {"ωB97M-V": 6.94, "PBE0-D3(BJ)": 6.81, "r²SCAN-D4": 6.74, "B2GP-PLYP-D3(BJ)": 6.49}, "agreement": "They agree on its sign, and span 0.45 eV (6% of ωB97M-V's).", "of_which_eV": {"spin–orbit": 0.0}}, "adiabatic_ionisation_energy": {"eV": {"ωB97M-V": 6.57, "PBE0-D3(BJ)": 6.41, "r²SCAN-D4": 6.39, "B2GP-PLYP-D3(BJ)": 6.09}, "agreement": "They agree on its sign, and span 0.48 eV (7% of ωB97M-V's).", "of_which_eV": {"zero-point": 0.06, "spin–orbit": 0.0}}, "the_ion's_relaxation_from_the_neutral's_structure_in_ωB97M-V_eV": -0.43, "the_orbital_that_is_emptied_in_ωB97M-V": {"percent_on": {"Mo 4d": 58, "Mo 5s": 17, "N 2p": 16, "beyond the free atoms' filled and partly filled shells": 4}, "rms_radius_Å": 1.6, "without_that_electron_it_is_a": "singlet"}}, "attachment": {"vertical_electron_affinity": {"eV": {"ωB97M-V": 0.9, "PBE0-D3(BJ)": 0.69, "r²SCAN-D4": 0.65, "B2GP-PLYP-D3(BJ)": 0.72}, "agreement": "They agree on its sign, and span 0.25 eV (28% of ωB97M-V's).", "of_which_eV": {"spin–orbit": 0.01}}, "adiabatic_electron_affinity": {"eV": {"ωB97M-V": 1.26, "PBE0-D3(BJ)": 0.99, "r²SCAN-D4": 0.96, "B2GP-PLYP-D3(BJ)": 1.04}, "agreement": "They agree on its sign, and span 0.30 eV (24% of ωB97M-V's).", "of_which_eV": {"zero-point": 0.09, "spin–orbit": 0.0}}, "anion's_vertical_detachment_energy": {"eV": {"ωB97M-V": 1.36, "PBE0-D3(BJ)": 1.11, "r²SCAN-D4": 1.07, "B2GP-PLYP-D3(BJ)": 1.36}, "agreement": "They agree on its sign, and span 0.29 eV (21% of ωB97M-V's).", "of_which_eV": {"spin–orbit": 0.01}}, "the_ion's_relaxation_from_the_neutral's_structure_in_ωB97M-V_eV": -0.27, "the_extra_electron's_orbital_in_the_relaxed_anion_in_ωB97M-V": {"percent_on": {"Mo 4d": 67, "Mo 5s": 26}, "rms_radius_Å": 1.6, "without_that_electron_it_is_a": "doublet"}}, "breaking": {"a_threshold_is": "The least energy that an electron has to bring, for two parts at rest in their lowest forms. An ion can appear later than that, since no barrier or rate of breaking is calculated, and attachment happens only at the molecule's resonances, which aren't calculated either. A negative threshold means that the step gives out energy. To break a bond into neutrals or an ion pair, an electron usually has to excite the molecule first, which can take several eV more than the energy given. Only the breaks that are listed were calculated, and another, such as one within a ligand or the loss of H2 or HX, may need less.", "breaks": [{"parts": [{"species": "Mo(NtBu)Me", "name": "(tert-butylimido)(methyl)molybdenum", "spins": {"Mo(NtBu)Me": "quartet", "Mo(NtBu)Me⁺": "triplet", "Mo(NtBu)Me⁻": "triplet"}, "in_ωB97M-V_eV": {"adiabatic ionisation energy": 6.38, "adiabatic electron affinity": 0.94}}, {"species": "NtBu", "name": "tert-butylnitrene", "spins": {"NtBu": "triplet", "NtBu⁺": "doublet", "NtBu⁻": "doublet"}, "in_ωB97M-V_eV": {"adiabatic ionisation energy, to NtBu⁺ (rearranged)": 6.0, "adiabatic electron affinity": 0.28}, "notes": ["NtBu⁺ has 1 stretched or broken C–C bond (2.60 Å) and 1 new C–N contact at a bonding distance (1.42 Å)."]}], "thresholds": [{"bond dissociation energy at 0 K": "Mo(NtBu)2Me → Mo(NtBu)Me + NtBu", "eV": {"ωB97M-V": 4.65, "PBE0-D3(BJ)": 4.61, "r²SCAN-D4": 4.74, "B2GP-PLYP-D3(BJ)": 5.34}, "agreement": "They agree on its sign, and span 0.73 eV (16% of ωB97M-V's).", "of_which_eV": {"zero-point": -0.15, "spin–orbit": 0.01}}, {"dissociative ionisation": "e⁻ + Mo(NtBu)2Me → Mo(NtBu)Me⁺ + NtBu + 2 e⁻", "eV": {"ωB97M-V": 11.03, "PBE0-D3(BJ)": 10.93, "r²SCAN-D4": 11.03, "B2GP-PLYP-D3(BJ)": 11.62}, "agreement": "They agree on its sign, and span 0.69 eV (6% of ωB97M-V's).", "of_which_eV": {"zero-point": -0.12, "spin–orbit": 0.01}, "dissociation_energy_of_Mo(NtBu)2Me⁺_into_these_in_ωB97M-V_eV": 4.46}, {"dissociative ionisation": "e⁻ + Mo(NtBu)2Me → Mo(NtBu)Me + NtBu⁺ (rearranged) + 2 e⁻", "eV": {"ωB97M-V": 10.65, "PBE0-D3(BJ)": 10.53, "r²SCAN-D4": 10.64, "B2GP-PLYP-D3(BJ)": 11.35}, "agreement": "They agree on its sign, and span 0.82 eV (8% of ωB97M-V's).", "of_which_eV": {"zero-point": -0.15, "spin–orbit": 0.01}, "dissociation_energy_of_Mo(NtBu)2Me⁺_into_these_in_ωB97M-V_eV": 4.08}, {"dissociative attachment": "e⁻ + Mo(NtBu)2Me → Mo(NtBu)Me⁻ + NtBu", "eV": {"ωB97M-V": 3.71, "PBE0-D3(BJ)": 3.96, "r²SCAN-D4": 4.14, "B2GP-PLYP-D3(BJ)": 4.48}, "agreement": "They agree on its sign, and span 0.77 eV (21% of ωB97M-V's).", "of_which_eV": {"zero-point": -0.2, "spin–orbit": 0.0}, "dissociation_energy_of_Mo(NtBu)2Me⁻_into_these_in_ωB97M-V_eV": 4.97}, {"dissociative attachment": "e⁻ + Mo(NtBu)2Me → Mo(NtBu)Me + NtBu⁻", "eV": {"ωB97M-V": 4.37, "PBE0-D3(BJ)": 4.41, "r²SCAN-D4": 4.45, "B2GP-PLYP-D3(BJ)": 5.1}, "agreement": "They agree on its sign, and span 0.73 eV (17% of ωB97M-V's).", "of_which_eV": {"zero-point": -0.24, "spin–orbit": 0.01}, "dissociation_energy_of_Mo(NtBu)2Me⁻_into_these_in_ωB97M-V_eV": 5.63}, {"ion pair": "e⁻ + Mo(NtBu)2Me → Mo(NtBu)Me⁻ + NtBu⁺ (rearranged) + e⁻", "eV": {"ωB97M-V": 9.71, "PBE0-D3(BJ)": 9.88, "r²SCAN-D4": 10.04, "B2GP-PLYP-D3(BJ)": 10.49}, "agreement": "They agree on its sign, and span 0.78 eV (8% of ωB97M-V's).", "of_which_eV": {"zero-point": -0.2, "spin–orbit": 0.0}}]}, {"parts": [{"species": "Mo(NtBu)2", "name": "bis(tert-butylimido)molybdenum", "spins": {"Mo(NtBu)2": "triplet", "Mo(NtBu)2⁺": "doublet", "Mo(NtBu)2⁻": "quartet"}, "in_ωB97M-V_eV": {"adiabatic ionisation energy": 6.25, "adiabatic electron affinity": 1.4}}, {"species": "CH3", "name": "methyl radical", "spins": {"CH3": "doublet", "CH3⁺": "singlet", "CH3⁻": "singlet"}, "in_ωB97M-V_eV": {"adiabatic ionisation energy": 9.74, "adiabatic electron affinity": 0.05}}], "thresholds": [{"bond dissociation energy at 0 K": "Mo(NtBu)2Me → Mo(NtBu)2 + CH3", "eV": {"ωB97M-V": 2.96, "PBE0-D3(BJ)": 2.9, "r²SCAN-D4": 2.81, "B2GP-PLYP-D3(BJ)": 3.05}, "agreement": "They agree on its sign, and span 0.24 eV (8% of ωB97M-V's).", "of_which_eV": {"zero-point": -0.15, "spin–orbit": 0.0}}, {"dissociative ionisation": "e⁻ + Mo(NtBu)2Me → Mo(NtBu)2⁺ + CH3 + 2 e⁻", "eV": {"ωB97M-V": 9.21, "PBE0-D3(BJ)": 9.05, "r²SCAN-D4": 8.94, "B2GP-PLYP-D3(BJ)": 9.51}, "agreement": "They agree on its sign, and span 0.57 eV (6% of ωB97M-V's).", "of_which_eV": {"zero-point": -0.13, "spin–orbit": 0.0}, "dissociation_energy_of_Mo(NtBu)2Me⁺_into_these_in_ωB97M-V_eV": 2.63}, {"dissociative ionisation": "e⁻ + Mo(NtBu)2Me → Mo(NtBu)2 + CH3⁺ + 2 e⁻", "eV": {"ωB97M-V": 12.69, "PBE0-D3(BJ)": 12.9, "r²SCAN-D4": 12.96, "B2GP-PLYP-D3(BJ)": 12.83}, "agreement": "They agree on its sign, and span 0.27 eV (2% of ωB97M-V's).", "of_which_eV": {"zero-point": -0.11, "spin–orbit": 0.0}, "dissociation_energy_of_Mo(NtBu)2Me⁺_into_these_in_ωB97M-V_eV": 6.12}, {"dissociative attachment": "e⁻ + Mo(NtBu)2Me → Mo(NtBu)2⁻ + CH3", "eV": {"ωB97M-V": 1.56, "PBE0-D3(BJ)": 1.6, "r²SCAN-D4": 1.55, "B2GP-PLYP-D3(BJ)": 1.95}, "agreement": "They agree on its sign, and span 0.40 eV (26% of ωB97M-V's).", "of_which_eV": {"zero-point": -0.23, "spin–orbit": 0.0}, "dissociation_energy_of_Mo(NtBu)2Me⁻_into_these_in_ωB97M-V_eV": 2.82}, {"dissociative attachment": "e⁻ + Mo(NtBu)2Me → Mo(NtBu)2 + CH3⁻", "eV": {"ωB97M-V": 2.9, "PBE0-D3(BJ)": 2.98, "r²SCAN-D4": 2.94, "B2GP-PLYP-D3(BJ)": 3.1}, "agreement": "They agree on its sign, and span 0.20 eV (7% of ωB97M-V's).", "of_which_eV": {"zero-point": -0.18, "spin–orbit": 0.0}, "dissociation_energy_of_Mo(NtBu)2Me⁻_into_these_in_ωB97M-V_eV": 4.16}, {"ion pair": "e⁻ + Mo(NtBu)2Me → Mo(NtBu)2⁺ + CH3⁻ + e⁻", "eV": {"ωB97M-V": 9.15, "PBE0-D3(BJ)": 9.12, "r²SCAN-D4": 9.07, "B2GP-PLYP-D3(BJ)": 9.56}, "agreement": "They agree on its sign, and span 0.49 eV (5% of ωB97M-V's).", "of_which_eV": {"zero-point": -0.16, "spin–orbit": 0.0}}]}], "notes": ["In ωB97M-V the lowest dissociative ionisation here is e⁻ + Mo(NtBu)2Me → Mo(NtBu)2⁺ + CH3 + 2 e⁻, at 9.21 eV. It's the lowest in the other methods too.", "In ωB97M-V the lowest dissociative attachment here is e⁻ + Mo(NtBu)2Me → Mo(NtBu)2⁻ + CH3, at 1.56 eV. It's the lowest in the other methods too."]}, "structures": [{"species": "Mo(NtBu)2Me", "spin": "doublet", "⟨S²⟩_in_ωB97M-V": 0.76, "in_ωB97X-D3(BJ)": {"parts": [{"part": "Mo", "count": 1, "Hirshfeld_charge_e": 0.63, "Hirshfeld_spin": 0.96}, {"part": "NtBu", "count": 2, "distances_Å": {"Mo–N": 1.724}, "Hirshfeld_charge_e": -0.22, "Hirshfeld_spin": 0.01}, {"part": "Me", "count": 1, "distances_Å": {"Mo–C": 2.13}, "Hirshfeld_charge_e": -0.19, "Hirshfeld_spin": 0.02}], "angles_degrees": {"C–Mo–N": [109], "N–Mo–N": [114]}, "zero_point_energy_eV": 7.889, "atoms_Å": "Mo 0.000 0.000 0.000; C 1.464 -1.962 2.779; C -0.037 -1.686 2.626; C -0.800 -2.983 2.327; C -0.586 -1.025 3.899; N -0.230 -0.761 1.529; H 1.863 -2.435 1.869; H 1.651 -2.634 3.632; H 2.011 -1.021 2.945; H -0.677 -3.705 3.151; H -0.431 -3.442 1.399; H -1.874 -2.774 2.203; H -1.655 -0.792 3.779; H -0.469 -1.695 4.766; H -0.049 -0.086 4.105; C 1.326 -3.331 -1.197; C 1.820 -1.945 -1.629; C 1.827 -1.837 -3.161; C 3.222 -1.671 -1.069; N 0.923 -0.928 -1.122; H 1.975 -4.121 -1.609; H 1.330 -3.415 -0.101; H 0.298 -3.500 -1.552; H 0.816 -2.008 -3.562; H 2.509 -2.583 -3.598; H 2.157 -0.834 -3.472; H 3.210 -1.712 0.031; H 3.565 -0.669 -1.370; H 3.943 -2.417 -1.441; C 0.932 1.895 0.283; H 0.334 2.505 0.984; H 0.990 2.419 -0.689; H 1.955 1.828 0.685"}}, {"species": "Mo(NtBu)2Me⁺", "spin": "singlet", "spins_relaxed": ["singlet", "triplet"], "starts_relaxed": {"by the learned potential": 38, "by DFT": 3}, "in_ωB97X-D3(BJ)": {"parts": [{"part": "Mo", "count": 1, "Hirshfeld_charge_e": 0.95}, {"part": "NtBu", "count": 2, "distances_Å": {"Mo–N": 1.694}, "Hirshfeld_charge_e": 0.04}, {"part": "Me", "count": 1, "distances_Å": {"Mo–C": 2.085}, "Hirshfeld_charge_e": -0.03}], "angles_degrees": {"C–Mo–N": [98], "N–Mo–N": [109]}, "zero_point_energy_eV": 7.951, "atoms_Å": "Mo 0.000 0.000 0.000; C 1.682 -1.727 2.852; C 0.169 -1.532 2.705; C -0.557 -2.861 2.459; C -0.409 -0.805 3.926; N -0.069 -0.674 1.553; H 2.103 -2.252 1.984; H 1.888 -2.327 3.751; H 2.192 -0.758 2.961; H -0.406 -3.525 3.322; H -0.172 -3.366 1.562; H -1.639 -2.699 2.339; H -1.489 -0.631 3.805; H -0.257 -1.418 4.827; H 0.091 0.163 4.078; C 1.591 -3.310 -0.876; C 2.000 -1.932 -1.405; C 1.978 -1.904 -2.941; C 3.372 -1.500 -0.870; N 1.044 -0.931 -0.956; H 2.280 -4.072 -1.268; H 1.634 -3.344 0.220; H 0.573 -3.571 -1.202; H 0.984 -2.182 -3.325; H 2.711 -2.625 -3.332; H 2.238 -0.904 -3.318; H 3.380 -1.479 0.230; H 3.642 -0.502 -1.244; H 4.136 -2.215 -1.210; C 1.300 1.578 0.409; H 0.775 2.245 1.116; H 1.482 2.088 -0.554; H 2.268 1.297 0.844"}}, {"species": "Mo(NtBu)2Me⁻", "spin": "singlet", "spins_relaxed": ["singlet", "triplet"], "electronic_energies_of_other_low_spins_over_this_one_eV": {"triplet": {"ωB97M-V": 0.09, "PBE0-D3(BJ)": -0.04, "r²SCAN-D4": 0.01, "B2GP-PLYP-D3(BJ)": 0.26}}, "starts_relaxed": {"by the learned potential": 68, "by DFT": 6}, "in_ωB97X-D3(BJ)": {"parts": [{"part": "Mo", "count": 1, "Hirshfeld_charge_e": 0.34}, {"part": "NtBu", "count": 2, "distances_Å": {"Mo–N": 1.752}, "Hirshfeld_charge_e": -0.5}, {"part": "Me", "count": 1, "distances_Å": {"Mo–C": 2.165}, "Hirshfeld_charge_e": -0.35}], "angles_degrees": {"C–Mo–N": [118, 119], "N–Mo–N": [117]}, "zero_point_energy_eV": 7.798, "atoms_Å": "Mo 0.000 0.000 0.000; C 1.007 -2.131 2.935; C -0.438 -1.739 2.588; C -1.236 -2.989 2.182; C -1.102 -1.078 3.810; N -0.423 -0.804 1.498; H 1.489 -2.589 2.057; H 1.044 -2.843 3.780; H 1.585 -1.231 3.197; H -1.279 -3.730 3.002; H -0.773 -3.457 1.300; H -2.263 -2.701 1.906; H -2.128 -0.767 3.553; H -1.146 -1.766 4.674; H -0.538 -0.177 4.100; C 1.040 -3.374 -1.327; C 1.559 -2.019 -1.833; C 1.387 -1.937 -3.360; C 3.045 -1.865 -1.466; N 0.816 -0.951 -1.226; H 1.573 -4.220 -1.799; H 1.169 -3.436 -0.236; H -0.037 -3.462 -1.541; H 0.318 -2.018 -3.617; H 1.941 -2.742 -3.876; H 1.750 -0.963 -3.727; H 3.157 -1.886 -0.371; H 3.420 -0.891 -1.821; H 3.660 -2.669 -1.909; C 0.315 2.142 0.024; H 0.369 2.615 1.019; H -0.646 2.465 -0.449; H 1.137 2.519 -0.606"}}], "notes_on_the_results": {"doubts": ["The double hybrid lies 0.70 eV outside the other functionals' range for e⁻ + Mo(NtBu)2Me → Mo(NtBu)Me + NtBu⁺ (rearranged) + 2 e⁻ (and over 0.6 eV for 2 more thresholds). Either side may be wrong, as where one determinant describes a species badly.", "The methods disagree on the spin of Mo(NtBu)2Me⁻: the triplet is lower in PBE0-D3(BJ), by up to 0.04 eV. The relaxed Mo(NtBu)2Me⁻ is taken as the singlet in every method.", "In the reference determinant of B2GP-PLYP-D3(BJ), Mo(NtBu)Me⁺ is a mixture of spins (⟨S²⟩ is 2.30, against 2.00 for a pure triplet), which makes B2GP-PLYP-D3(BJ) less sure.", "In the reference determinant of B2GP-PLYP-D3(BJ), Mo(NtBu)Me⁻ is a mixture of spins (⟨S²⟩ is 2.35, against 2.00 for a pure triplet), which makes B2GP-PLYP-D3(BJ) less sure.", "The methods disagree on the spin of Mo(NtBu)2: the singlet is lower in B2GP-PLYP-D3(BJ), by up to 0.08 eV. The relaxed Mo(NtBu)2 is taken as the triplet in every method.", "In the reference determinant of B2GP-PLYP-D3(BJ), Mo(NtBu)2⁺ is a mixture of spins (⟨S²⟩ is 1.30, against 0.75 for a pure doublet), which makes B2GP-PLYP-D3(BJ) less sure.", "In the reference determinant of B2GP-PLYP-D3(BJ), Mo(NtBu)2Me at the anion's structure is a mixture of spins (⟨S²⟩ is 0.99, against 0.75 for a pure doublet), which makes B2GP-PLYP-D3(BJ) less sure."]}, "run_times": ["ωB97X-D3(BJ) relaxations of a neutral species, with its vibrations, and its single points in four functionals and with spin–orbit coupling, and its ions at that structure, its Hartree–Fock orbitals and its dipole in small fields, in PySCF, 2 runs (29 to 33 atoms): 3,590 to 4,579 s each on 16 vCPUs (AMD EPYC).", "search over the ions' shapes, conformers and spins, with the learned potential OrbMol-v2, 5 runs (4 to 33 atoms): 24 to 703 s each on 4 vCPUs (AMD EPYC).", "ωB97X-D3(BJ) relaxations of a cation, with its vibrations, and its single points in four functionals and with spin–orbit coupling, in PySCF, 2 runs (29 to 33 atoms): 2,802 to 3,662 s each on 16 vCPUs (AMD EPYC).", "ωB97X-D3(BJ) relaxations of an anion, with its vibrations, and its single points in four functionals and with spin–orbit coupling, in PySCF, 2 runs (29 to 33 atoms): 6,088 to 7,113 s each on 16 vCPUs (AMD EPYC).", "search over shapes, conformers and spins, with the learned potential OrbMol-v2, 2 runs (14 to 19 atoms): 24 to 76 s each on 4 vCPUs (AMD EPYC).", "ωB97X-D3(BJ) relaxations of a neutral species, with its vibrations, and its single points in four functionals and with spin–orbit coupling, and its ions at that structure, its Hartree–Fock orbitals and its dipole in small fields, in PySCF (19 atoms): 2,352 s on 8 vCPUs (AMD EPYC).", "ωB97X-D3(BJ) relaxations of a cation, with its vibrations, and its single points in four functionals and with spin–orbit coupling, in PySCF (19 atoms): 2,032 s on 8 vCPUs (Intel Xeon).", "ωB97X-D3(BJ) relaxations of an anion, with its vibrations, and its single points in four functionals and with spin–orbit coupling, in PySCF (19 atoms): 2,649 s on 8 vCPUs (AMD EPYC).", "ωB97X-D3(BJ) relaxations of a neutral species, with its vibrations, and its single points in four functionals and with spin–orbit coupling, and its ions at that structure, its Hartree–Fock orbitals and its dipole in small fields, in PySCF, 2 runs (4 to 14 atoms): 35 to 732 s each on 4 vCPUs (AMD EPYC).", "ωB97X-D3(BJ) relaxations of a cation, with its vibrations, and its single points in four functionals and with spin–orbit coupling, in PySCF, 2 runs (4 to 14 atoms): 17 to 588 s each on 4 vCPUs (AMD EPYC).", "ωB97X-D3(BJ) relaxations of an anion, with its vibrations, and its single points in four functionals and with spin–orbit coupling, in PySCF, 2 runs (4 to 14 atoms): 29 to 656 s each on 4 vCPUs (AMD EPYC)."]}